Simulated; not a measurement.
{"formula": "Fr3VBr6", "space_group": "R-3c", "property": "electric field gradients and quadrupole couplings", "method": {"name": "r²SCAN+U+rVV10 (U = 1 eV on V)", "program": "dft", "known_error": "In our tests on 74 crystals, none a known magnet or with a U, 83 quadrupole couplings lay typically 10% from the measured ones, but small ones can be far off, and in four salts with nearly degenerate d orbitals Fe's Mössbauer splittings were mostly 1.6 to 3 times too large."}, "notes": ["The gradients are for atoms at rest. Vzz is the tensor's principal value of largest size. A coupling is the size of eQVzz/h, for the isotope's tabulated quadrupole moment Q (Stone, IAEA, INDC(NDS)-0833, 2021).", "We haven't compared a gradient at Fr with measurement, so the known error doesn't cover it.", "The gradients are those of the magnetic state, whose order, uneven filling of the orbitals or slight distortion can give a site a gradient or an asymmetry that the structure's symmetry forbids. Where it makes a site's atoms differ, the largest is given. An NQR line leaves out the hyperfine field of that order, which would split it.", "The values leave out spin–orbit coupling.", "The remaining notes are on the crystal's structure and ground state.", "Nearly all the compounds of Fr from which the hull is built are copies of like elements' compounds, so a missing competing phase is likelier than usual.", "In our tests on five chlorides and bromides, the gap in r²SCAN with a U was up to 1.5 eV too narrow.", "r²SCAN+U+rVV10 can choose the wrong magnetic order, or give one to a crystal that really has none."], "caution": "The crystal's structure or ground state is in some doubt; see the notes after the results.", "values": {"sites": {"Fr": {"Vzz_1e21_V_per_m2": -13.2, "asymmetry": 0.52}, "V": {"Vzz_1e21_V_per_m2": 7.11, "asymmetry": 0.0, "isotope": "51V", "quadrupole_coupling_size_MHz": 8.94, "highest_NQR_line_MHz": 1.92}, "Br": {"Vzz_1e21_V_per_m2": 20.8, "asymmetry": 0.05, "Vzz_axis": "towards a neighbouring V", "isotope": "79Br", "quadrupole_coupling_size_MHz": 155, "highest_NQR_line_MHz": 77.5}}}, "structure": {"cell": {"a": 13.278, "c": 16.667}, "sites": [["Fr", "18e", 0.3501, 0, 0.25], ["V", "6b", 0, 0, 0], ["Br", "36f", 0.01, 0.1622, 0.4098]], "relaxed_in": "r²SCAN+U+rVV10 (U = 1 eV on V)", "starting_structure": "a guess, made by putting other elements into another crystal's structure, with its cell estimated from like compounds, by learned potentials and a fit to DFT's volumes"}, "ground_state": {"method": "r²SCAN+U+rVV10", "program": "dft", "energy_above_hull_meV_per_atom": 48, "magnetic_order": "ferromagnetic", "kind_of_order_is_decided_in_this_method": false}, "notes_on_the_results": {"notes": ["Among the atoms of Br, Vzz lies along 6 different directions.", "By Löwdin's projections, Br's p orbital along the axis of Vzz holds 1.75 electrons, and the two across it 1.93 each on average. These counts move charge from anions to cations, so they compare only between sites with like neighbours, and to about 0.03 electron. In our tests an imbalance of under 0.2 electron followed the gradient poorly.", "The remaining notes are on the crystal's structure and ground state.", "The magnetic order is undecided, since the lowest states are too close to rank with confidence. The spins lie 8.2 Å or more apart and hardly couple, so they would be paramagnetic at all but the lowest temperatures.", "The electrons with a U may settle in several states, and this is the lowest that a search found in this cell."]}, "run_times": {"this_property": ["r²SCAN+U+rVV10 single point with electric field gradients (20 atoms, 4×4×4 k-mesh, spin-polarised): 72 s on 16 vCPUs (Intel Xeon).", "r²SCAN+U+rVV10 single point (20 atoms, 4×4×4 k-mesh, spin-polarised): 92 s on 16 vCPUs (Intel Xeon).", "Together these used 44 vCPU-minutes."]}}